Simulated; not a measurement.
{"formula": "NaPN2", "space_group": "I-42d", "property": "Seebeck coefficient against doping and temperature", "of": {"carriers": "electrons"}, "method": {"name": "Boltzmann equation at a constant relaxation time, on HSE06's bands with spin–orbit coupling, as our own script fitted them to its levels and r²SCAN's", "program": "The DFT code and BoltzTraP2 26.3.1", "known_error": "In our only tests with gaps over 1 eV in r²SCAN, on three oxides and TiCoSb, whose gaps reach 2.2 eV, it fell short of all 14 measured coefficients, typically by a third."}, "notes": ["BoltzTraP2 interpolated the bands from 233 k-points that symmetry leaves distinct, and misses further points near the edges by about 1 meV.", "Each mass is that of one parabolic band with as many electrons and the same conductivity or Seebeck coefficient.", "The values without an axis are for grains of all orientations side by side.", "While one sign of carrier conducts, the coefficient depends on how the relaxation time changes with energy, and not on its length. The second set of values has scattering in proportion to the density of states, which in doped crystals missed measurements by more, nearly always falling short, and sometimes had the wrong sign.", "Doping only moves the Fermi level in the static crystal's bands, which is crude at 10²¹ per cm³. Phonon drag and polarons are left out, and whether the crystal can be so doped or so heated isn't calculated.", "The remaining notes are on the crystal's structure and ground state.", "The measured crystal that matches it was made under high pressure, and may be only metastable at normal pressure.", "The gap in r²SCAN is typically 20 to 30% too narrow, by our tests."], "caution": "Some of these results are doubtful; see the notes after them.", "structure": {"cell": {"a": 4.959, "c": 6.983}, "sites": [["Na", "4a", 0, 0, 0], ["P", "4b", 0, 0, 0.5], ["N", "8d", 0.3741, 0.25, 0.125]], "relaxed_in": "r²SCAN", "starting_structure": "a measured one from the Crystallography Open Database"}, "values": {"net_doping_per_cm3": [1e+18, 1e+19, 1e+20, 1e+21], "seebeck_coefficient_microvolt_per_K": {"300 K": [-477, -282, -112, -29], "600 K": [-569, -372, -185, -61], "900 K": [-626, -428, -237, -95]}, "seebeck_coefficient_with_scattering_by_density_of_states_microvolt_per_K": {"300 K": [-424, -233, -76, -5], "600 K": [-515, -318, -136, -14], "900 K": [-566, -368, -178, -31]}, "seebeck_coefficient_by_axis_microvolt_per_K": {"a": {"300 K": [-475, -280, -110, -25], "600 K": [-565, -368, -182, -54], "900 K": [-620, -423, -231, -89]}, "c": {"300 K": [-479, -284, -114, -32], "600 K": [-572, -375, -189, -66], "900 K": [-631, -434, -243, -100]}}, "conductivity_over_relaxation_time_1e18_per_ohm_m_s": {"300 K": [0.033, 0.33, 3.2, 25], "600 K": [0.031, 0.31, 3.0, 24], "900 K": [0.029, 0.29, 2.9, 24]}, "conductivity_over_relaxation_time_by_axis_1e18_per_ohm_m_s": {"a": {"300 K": [0.025, 0.25, 2.3, 17], "600 K": [0.023, 0.23, 2.2, 16], "900 K": [0.021, 0.21, 2.0, 16]}, "c": {"300 K": [0.049, 0.49, 4.8, 41], "600 K": [0.047, 0.47, 4.7, 40], "900 K": [0.046, 0.45, 4.5, 39]}}, "fermi_level_above_the_conduction_band_bottom_eV": {"300 K": [-0.08, -0.02, 0.08, 0.35], "600 K": [-0.21, -0.09, 0.05, 0.34], "900 K": [-0.37, -0.19, 0.01, 0.32]}, "conductivity_mass_in_electron_masses": {"300 K": [0.86, 0.86, 0.89, 1.1], "600 K": [0.9, 0.91, 0.93, 1.2], "900 K": [0.96, 0.97, 0.99, 1.2]}, "seebeck_mass_in_electron_masses": {"300 K": [0.88, 0.88, 0.89, 0.97], "600 K": [0.9, 0.9, 0.91, 1.0], "900 K": [0.93, 0.93, 0.95, 1.1]}, "highest_power_factor_over_relaxation_time_1e10_W_per_m_K2_s": {"300 K": 4.0, "600 K": 11, "900 K": 21}, "doping_at_that_power_factor_per_cm3": {"300 K": 7e+19, "600 K": 2e+20, "900 K": 1e+21}, "seebeck_coefficient_at_that_power_factor_microvolt_per_K": {"300 K": -131, "600 K": -135, "900 K": -95}, "with_a_coefficient_of_at_least_100_microvolt_per_K": {"highest_power_factor_over_relaxation_time_1e10_W_per_m_K2_s": {"900 K": 21}, "doping_at_that_power_factor_per_cm3": {"900 K": 9e+20}, "seebeck_coefficient_at_that_power_factor_microvolt_per_K": {"900 K": -101}}, "gap_of_these_bands_eV": 6.16}, "ground_state": {"method": "r²SCAN", "program": "dft", "energy_above_hull_meV_per_atom": 0, "magnetic_order": "none"}, "notes_on_the_results": {"notes": ["The bands are r²SCAN's, corrected by a fit to HSE06's own levels at 60 k-points. Near the edges the fit misses a point that is left out of it by about 1 meV, on average.", "The bands have a gap of 6.16 eV, against a gap of 5.30 eV in r²SCAN with spin–orbit coupling.", "Within 0.3 eV of their bottom, the conduction bands have minima at Γ (one valley).", "The highest power factor is sought among the dopings of 10¹⁷ to 10²¹ per cm³ that give the coefficient the carriers' own sign, and leave the Fermi level within 0.5 eV of the gap. At 900 K it is still rising at one of those limits. At 900 K its coefficient is under 100 μV/K in size, so the carriers' own conduction of heat would leave a poor thermoelectric."]}, "run_times": {"this_property": ["r²SCAN+SOC single point with band energies, 2 runs (8 atoms, 5×5×5 k-mesh): 5 s (bands at 50 k-points) and 17 s (bands at 196 k-points) on 16 vCPUs (AMD EPYC).", "r²SCAN+SOC single point with band energies, 3 runs (8 atoms, 5×5×5 k-mesh): from 6 s (bands at 22 k-points) to 6 s (bands at 5 k-points) on 4 vCPUs, summing to 18 s.", "Gaussian-process model of a hybrid's correction to the bands, 3 runs: 2 to 3 s each on 4 vCPUs (Intel Xeon), summing to 7 s.", "HSE06+SOC single point with band energies, 2 runs (8 atoms, 75 k-points, light settings): 31 s (bands at 20 k-points) and 40 s (bands at 28 k-points) on 16 vCPUs (AMD EPYC).", "BoltzTraP2, band interpolation and Boltzmann transport (8 atoms, 12 bands, 233 irreducible k-points): 13 s on 4 vCPUs (Intel Xeon).", "BoltzTraP2, band interpolation and search for valleys (8 atoms, 12 bands, 233 irreducible k-points): 4 s on 4 vCPUs (Intel Xeon).", "Together these used 28 vCPU-minutes."]}}